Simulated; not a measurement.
{"formula": "Cs2NaTbBr6", "space_group": "Fm-3m", "property": "refractive index and optical absorption", "method": {"name": "r²SCAN+rVV10 by independent particles, moved to HSE06's gap, without excitons, local fields, phonons or spin–orbit coupling", "program": "our DFT code", "known_error": "We have no test with 4f electrons held in the core, and in our tests on 54 other crystals with direct gaps over 1.2 eV, it missed the refractive index measured below the gap by 3% on average."}, "notes": ["The 4f electrons of Tb are held in the core, so every transition from or to them is missing, and the real crystal can absorb light below these onsets.", "The onsets rest on HSE06's gap, which is too narrow in such halides, and leave out excitons, which lower a real edge and so take back part of that error. In our tests on five, that gap lay from 1.5 eV under the measured edge of absorption to 0.3 above it.", "The remaining notes are on the crystal's structure and ground state.", "Tb is calculated as trivalent, with its 4f electrons held in the core, so their moment and levels are left out. Its PAW file is pslibrary's, regenerated with an added f projector that was set by agreement with VASP.", "The gap in r²SCAN+rVV10 is usually too narrow, but the 4f levels that are left out, above all Pr's and Tb's, can really lie inside a wide gap, and make the real one narrower still."], "values": {"refractive_index_at_long_wavelengths": 1.76, "electronic_permittivity": 3.09, "refractive_index_at_589_nm": 1.79, "abbe_number": 33, "onset_of_direct_absorption_at_1_per_μm_eV": 5.66, "onset_above_band_gap_eV": 0.17, "onset_of_direct_absorption_at_10_per_μm_eV": 5.82, "direct_absorption_at_589_nm_per_μm": 0, "efficiency_of_an_ideal_solar_cell_0.5_μm_thick_by_direct_absorption_percent": 0.0}, "structure": {"cell": {"a": 11.227}, "sites": [["Cs", "8c", 0.25, 0.25, 0.25], ["Na", "4a", 0, 0, 0], ["Tb", "4b", 0.5, 0.5, 0.5], ["Br", "24e", 0.2528, 0, 0]], "relaxed_in": "r²SCAN+rVV10", "starting_structure": "a calculated one from the Open Quantum Materials Database"}, "ground_state": {"method": "r²SCAN+rVV10", "program": "our DFT code", "energy_above_hull_meV_per_atom": 0, "magnetic_order_without_4f_moments": "none"}, "notes_on_the_results": {"notes": ["Every transition is moved up by 0.73 eV, which makes the least direct gap 5.49 eV, as in HSE06. That is also its band gap.", "The transition across r²SCAN+rVV10's least direct gap, at Γ, is forbidden or nearly so: its Kane energy 2|p|²/m is under 0.01 eV. The first transition at that point whose mean Kane energy is 1 eV or more lies 0.24 eV higher.", "Up to 12 eV, the mean ε₂, smoothed by 0.1 eV, has peaks of 4.5 at 6.2 eV, 5.3 at 8.6 eV and 4.3 at 9.3 eV."]}, "run_times": {"this_property": ["Our DFT code, HSE06 single point with band energies (10 atoms, 16 k-points, bands at 2 k-points): 30 s on 16 vCPUs (Intel Xeon).", "Our DFT code, r²SCAN+rVV10 single point with independent-particle optics (10 atoms, 4×4×4 k-mesh, 106 bands, k·p interpolation between the k-points): 50 s on 4 vCPUs (Intel Xeon).", "Our DFT code, r²SCAN+rVV10 single point with independent-particle optics (10 atoms, 4×4×4 k-mesh, 1 k-point for the optics, 38 empty bands): 32 s on 4 vCPUs (Intel Xeon).", "Together these used 13 vCPU-minutes."]}}